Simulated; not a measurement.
{"formula": "SrMgAgIn2", "space_group": "Imm2", "property": "Bader charges", "method": {"name": "r²SCAN, with Bader's analysis of the density", "program": "our DFT code", "known_error": "In our tests on over 100 crystals, our DFT code's and VASP's mean charges of an element differed by 0.01 e in the median, and by about 0.3 e at most, in perchlorates, where our DFT code's match a calculation with all the electrons."}, "notes": ["Sites are numbered by element in the order of the structure's list, and are given only where an element's atoms differ by 0.05 e or more.", "A Bader charge is not an oxidation state: in a salt it's usually smaller, and in an alloy it also counts how the atoms share the space.", "Our own script averages the atoms' charges, and gives any maximum of the density on a bond between two like atoms of a non-metal or metalloid to those atoms.", "Electrons between the atoms, as in an electride, count as an atom's unless the density has a maximum there."], "values": {"mean_charges_e": {"Sr": 1.39, "Mg": 1.39, "Ag": -1.24, "In": -0.77}, "charges_of_unlike_sites_e": {"In1": -1.06, "In2": -0.48}, "mean_basin_volumes_Å3": {"Sr": 21.5, "Mg": 8.9, "Ag": 32.8, "In": 34.2}}, "structure": {"cell": {"a": 4.519, "b": 4.654, "c": 12.53}, "sites": [["Sr", "2a", 0, 0, 0], ["Mg", "2b", 0, 0.5, 0.2428], ["Ag", "2a", 0, 0, 0.6084], ["In", "2a", 0, 0, 0.3886], ["In", "2b", 0, 0.5, 0.7373]], "relaxed_in": "r²SCAN", "starting_structure": "a calculated one from the Alexandria database"}, "ground_state": {"method": "r²SCAN", "program": "our DFT code", "energy_above_hull_meV_per_atom": 74, "magnetic_order": "none"}, "run_times": {"this_property": ["Our DFT code, r²SCAN single point with Bader charges (5 atoms, 768 k-points): 30 s on 4 vCPUs (AMD EPYC)."]}}